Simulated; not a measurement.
{"formula": "Ru3Se8", "space_group": "R-3", "property": "magnetic ground state among collinear orders", "method": {"name": "r²SCAN", "program": "dft", "known_error": "On metals with no moment on V to Ni or in an f shell in our tests, it told rightly whether a magnet has a net moment or is an antiferromagnet in 4 of 7, gave moments to 7 of 18 that have no magnetic order, and made weak magnets' moments several times too large. Its competing phases and elements may have used any of our builds. Put on one zero, their energies agreed within 0.13 meV per atom in nine of ten, but about one magnetic run in fifty ended in another state."}, "notes": ["The moments are spins alone, and a site's is that within a sphere whose radius is about 0.4 of its atom's shortest bond."], "caution": "Some of these results are doubtful; see the notes after them.", "values": {"magnetic_order": "antiferromagnetic", "kind_of_order_is_decided_in_this_method": false, "net_moment_μB_per_formula_unit": 0.0, "site_moments_μB": {"Ru": [0.19, -0.19, 0.14, -0.14, 0.0]}, "list_of_orders": [{"order": "the ground state's order (spins opposed in all of the Ru–Ru pairs at 4.29 Å)", "energy_meV_per_magnetic_atom": -1.3}, {"order": "parallel spins", "energy_meV_per_magnetic_atom": 0}]}, "structure": {"cell": {"a": 8.59, "c": 10.222}, "sites": [["Ru", "9d", 0.5, 0, 0.5], ["Se", "6c", 0, 0, 0.121], ["Se", "18f", 0.014, 0.2665, 0.3705]], "relaxed_in": "r²SCAN", "starting_structure": "a calculated one, made by putting other elements into a structure from the Materials Project or the Crystallography Open Database and relaxing it with the learned potential PET-OMat"}, "ground_state": {"method": "r²SCAN", "program": "dft", "energy_above_hull_meV_per_atom": 67}, "notes_on_the_results": {"notes": ["By their coarse meshes of k-points, the list's energies can be several meV off.", "The magnetic order is undecided, since the lowest states are too close to rank with confidence. The values are for one of them. Spins are parallel out to 4.21 Å, and opposed in all of the Ru–Ru pairs at 4.29 Å and in 2/3 at 6.02 Å. The spins form alternating (110) layers, 4.3 Å apart. DFT often gives a metal weak moments that the real one lacks, so this one's may not be real.", "This is the lowest state found from six collinear starts. The list's distances and energies, per magnetic atom, are from rougher runs with fewer k-points, on the structure relaxed from parallel spins. With the two compared states relaxed and with the full k-points, this state lies 0.7 meV per magnetic atom below the state without moments. The atoms that count as magnetic here are 2/3 of the Ru."]}}